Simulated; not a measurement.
{"formula": "Ni2NbSn", "space_group": "Fm-3m", "property": "relaxed structure and ground state", "method": {"name": "rev-vdW-DF2", "program": "VASP 6.6.1", "in_general": "The crystal is relaxed with density functional theory in VASP, a plane-wave PAW code, using rev-vdW-DF2, a nonlocal van der Waals functional, with spin. DFT starts from a learned potential's guess (PET-MAD or PET-OMat) where that lies near the starting structure, and from the starting structure too where the guess goes far. A few collinear magnetic orders are tried wherever a moment survives, and the relaxation keeps the starting symmetry unless such an order lowers it. All this is at 0 K, for perfectly ordered crystals, without zero-point energy, spin–orbit coupling or a Hubbard U. VASP gives the energies, forces and stresses, and our own optimiser moves the atoms and the cell, with the stress corrected for the finite cutoff."}, "structure": {"cell": {"a": 6.163}, "sites": [["Ni", "8c", 0.25, 0.25, 0.25], ["Nb", "4a", 0, 0, 0], ["Sn", "4b", 0.5, 0.5, 0.5]], "relaxed_in": "rev-vdW-DF2", "starting_structure": "a measured one from the Crystallography Open Database", "before_relaxation": {"space_group": "Fm-3m", "cell": {"a": 6.179}, "sites": [["Ni", "8c", 0.25, 0.25, 0.25], ["Nb", "4a", 0, 0, 0], ["Sn", "4b", 0.5, 0.5, 0.5]]}}, "values": {"volume_Å3_per_atom": 14.63, "density_g_per_cm3": 9.33, "formation_energy_eV_per_atom": -0.219, "band_gap_eV": 0.0, "magnetic_order": "none"}, "measured": ["Measured at an unlisted temperature: a = 6.179 Å (Wernick et al., Materials Letters 2, 90, 1983; COD 1539316). The relaxed volume is 0.8% smaller."], "notes_on_the_results": {"notes": ["Relaxed Ni₂NbSn: space group Fm-3m, 4 atoms in the primitive cell, 14.63 Å³ per atom, 9.33 g/cm³", "Neighbours: Ni has 4 Nb at 2.67 Å, 4 Sn at 2.67 Å and 6 Ni at 3.08 Å. Nb has 8 Ni at 2.67 Å and 6 Sn at 3.08 Å. Sn has 8 Ni at 2.67 Å and 6 Nb at 3.08 Å.", "Formation energy: −0.219 eV per atom, from ferromagnetic fcc Ni (space group Fm-3m), bcc Nb (space group Im-3m) and grey Sn (space group Fd-3m).", "Magnetism: no moments. No lower state came from starting with parallel or opposed spins.", "Band gap (rev-vdW-DF2): none, so it is a metal. The density of states at the Fermi level, averaged over about 0.1 eV, is 0.59 per eV per atom."]}, "run_times": {"this_calculation": ["VASP, rev-vdW-DF2 single point, 8 runs (light settings): from 26 s (4 atoms, 432 k-points) to 2.8 min (8 atoms, 256 k-points, spin-polarised) on 16 vCPUs, summing to 8.5 min.", "The learned potential PET-OMat, finite-difference Hessian to precondition DFT's relaxation, 2 runs (4 atoms): 9 to 10 s each on 4 vCPUs (Intel Xeon).", "VASP, rev-vdW-DF2 relaxation, 2 runs (4 atoms): 1.9 min (7×7×7 k-mesh, 6 steps) and 4.0 min (12×12×12 k-mesh, 5 steps) on 16 vCPUs (Intel Xeon).", "VASP, rev-vdW-DF2 single point with band energies (4 atoms, 9×9×9 k-mesh, bands at 72 k-points): 58 s on 16 vCPUs (Intel Xeon).", "Together these used 4.1 vCPU-hours."]}}